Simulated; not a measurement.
{"material": "amorphous SiO₂/largely crystalline HfO₂ with an oxide layer of 75% Pb and 25% Ce", "family": "dipole layers between amorphous silica and largely crystalline hafnia", "design": {"dopant": "Pb", "codopant": "Ce", "share": 25}, "added_cations_1e14_per_cm2": {"Ce": 1.81, "Pb": 5.44}, "method": "Learned potentials made this structure. NEP89 quenched the two films, and PET-MAD relaxed them, and then, with every mass set to 25 u, melted the middle of the stack at 5000 K, held it at 3200 K for 4.5 ps, cooled it to 1400 K in 9 ps and then to 100 K, and relaxed it. r²SCAN at 500 eV (PAW, Γ point, dipole correction) then relaxed it for up to 12 steps, towards 0.12 eV/Å. Atoms tagged 0 stayed where the potentials put them, and those tagged 2 moved as one body. The undoped stacks' and crystalline oxides' values were calculated beforehand in the DFT code, with the same PAW files. A threshold shift is the vacuum step of a blank, which is the same stack with a layer of HfO₂, less this stack's.", "check_against_measurements": "This method missed its check: for six elements, differences between mean shifts were 0.32 V off, where 0.25 was allowed and predicting no change gives 0.44. That supports a large change's direction, and not its size. The other quantities are unchecked. No measured shift was compared for Ce. No measured shift was compared for Pb.", "limits": "There is no silicon channel, gate metal or fixed charge, and the layer was put at the interface by hand. The potentials have no explicit long-range electrostatics. PET-MAD's energies favour large dipoles more than r²SCAN's do, so it probably exaggerates differences between layers. The slab's free faces can set its gap. The melt's height is fixed by an assumed volume for each oxide, which the added thickness mostly repeats.", "note": "This is one small glass. Its step scatters from glass to glass by 0.6 to 1.2 V, depending on the layer, so only the mean of many is a prediction. A state's shares are as the DFT code divides it among the atoms, and another division would give other shares.", "zero_of_the_shifts": "The blank only adds HfO₂ to HfO₂, which should shift nothing, yet its vacuum step lies 0.26 ± 0.05 V from that of the stack with no layer, for an unknown cause. So the zero of these shifts is unsure by about that much, and those from the blank were mostly more negative than the measured ones.", "threshold_shift_of_all_cells_V": {"mean": -0.707, "standard_error": 0.065, "cells": 122, "mean_from_the_stack_with_no_layer": -0.448}, "r2SCAN": {"vacuum_step_hafnia_less_silica_eV": -0.552, "slab_gap_eV": 1.86, "highest_filled_state_shares": {"Si": 0.0, "O": 0.79, "Hf": 0.03, "Pb": 0.16, "Ce": 0.02}, "lowest_empty_state_shares": {"Si": 0.0, "O": 0.05, "Hf": 0.0, "Pb": 0.0, "Ce": 0.95}, "threshold_shift_V": -0.921, "largest_force_left_eV_per_angstrom": 0.061, "dopants": {"Ce": {"effective_coordination_number": 4.88, "oxygen_bond_angstrom": 2.228, "share_of_its_oxygens_on_Si": 0.1, "share_of_its_oxygens_on_Hf": 0.8}, "Pb": {"effective_coordination_number": 3.55, "oxygen_bond_angstrom": 2.344, "share_of_its_oxygens_on_Si": 0.39, "share_of_its_oxygens_on_Hf": 0.72}}, "Si_O_Si_bridges": 44, "oxygens_on_one_Si": 8, "O_O_bonds": 0}, "structure_from_the_learned_potentials": {"cell_angstrom": [10.5, 10.5, 30.0], "elements": "Si Si O O O O O Si O O Si O O O Si O O O Si O O Si Si O O O O Si O O O O Si O Si O Si O Si O O O O O Si O Si Si Si O O Si Si O O O O O O Si O O O O O Si O Si Si O Si O O O O Hf O Hf Hf Hf O O O O O O Hf Hf Hf O O O Hf Hf Hf O O O O O Hf O O O O Hf Hf O O Hf O Hf O O O Hf Hf O O O Hf Hf O O Hf O Hf Hf O Hf O Hf O O O O O O O O O O O O O O O Pb Pb O Pb O Pb Ce O O Pb Pb Ce O O O", "tags": "000111010100000011001001000110110001111011011111100000000101101100010110222122122112112112122112112122221111222212121212121111222122111111112222111111111111111111", "positions_angstrom": [[7.484, 8.54, 6.411], [7.099, 0.85, 6.4], [1.597, 6.34, 6.069], [5.372, 0.279, 12.144], [5.509, 4.74, 12.447], [8.074, 0.375, 11.849], [4.735, 9.194, 9.078], [1.669, 9.289, 11.769], [6.748, 2.186, 5.533], [9.916, 2.071, 11.418], [2.865, 2.581, 6.536], [6.34, 3.605, 7.644], [8.898, 7.745, 6.458], [1.711, 3.65, 6.099], [1.023, 4.974, 6.71], [5.766, 0.5, 7.3], [1.824, 5.524, 13.124], [9.348, 6.803, 15.036], [5.43, 6.338, 6.175], [4.28, 2.982, 5.896], [6.453, 2.507, 11.308], [6.027, 9.98, 8.55], [9.657, 0.68, 8.23], [9.978, 4.504, 10.029], [5.428, 6.012, 7.79], [2.886, 7.628, 8.026], [1.308, 4.886, 8.312], [3.586, 2.614, 14.696], [1.15, 6.344, 10.682], [9.919, 5.189, 6.519], [6.583, 0.345, 9.774], [9.753, 6.128, 12.546], [6.574, 5.019, 8.427], [10.076, 2.051, 9.024], [5.82, 3.424, 6.103], [1.657, 3.059, 10.35], [6.615, 0.893, 11.283], [2.324, 3.555, 15.04], [0.851, 6.441, 12.288], [6.456, 7.503, 5.745], [3.509, 1.265, 10.566], [7.208, 6.642, 13.45], [7.07, 8.876, 7.959], [1.239, 8.003, 12.641], [5.653, 3.917, 11.07], [6.511, 4.84, 10.02], [8.686, 5.999, 13.782], [3.821, 0.842, 12.124], [9.547, 0.485, 11.112], [3.097, 2.569, 8.136], [2.08, 8.963, 5.94], [1.762, 10.338, 6.77], [2.645, 7.499, 6.421], [8.332, 1.097, 7.42], [2.472, 10.2, 8.214], [7.482, 9.965, 5.6], [10.321, 6.966, 8.469], [2.39, 8.832, 10.378], [4.007, 6.961, 5.732], [0.429, 5.715, 9.408], [2.811, 10.146, 12.546], [2.395, 1.121, 6.015], [9.402, 10.321, 9.599], [4.237, 3.7, 10.285], [0.201, 0.15, 7.1], [9.241, 6.435, 7.348], [7.943, 5.784, 8.04], [0.049, 2.989, 10.218], [3.154, 8.936, 8.948], [0.281, 10.143, 11.727], [3.113, 2.652, 9.771], [5.884, 4.93, 5.447], [5.621, 4.087, 22.536], [5.623, 7.588, 22.53], [8.148, 0.594, 22.731], [8.004, 7.8, 20.003], [8.145, 7.592, 22.728], [4.364, 0.587, 24.114], [2.957, 9.535, 19.083], [9.614, 4.09, 24.126], [2.894, 7.584, 22.721], [1.32, 0.331, 18.688], [4.178, 9.198, 17.506], [0.374, 0.6, 22.532], [6.615, 0.676, 18.684], [9.701, 9.12, 20.172], [4.366, 4.085, 24.119], [9.919, 9.507, 17.923], [0.838, 7.58, 20.26], [5.654, 2.339, 24.494], [4.975, 3.429, 15.056], [0.37, 4.088, 22.543], [9.614, 7.591, 24.114], [6.105, 5.03, 14.689], [6.225, 4.175, 20.305], [3.215, 2.333, 24.548], [9.34, 0.8, 18.706], [9.825, 10.084, 16.061], [0.406, 9.342, 24.477], [8.302, 8.222, 18.04], [1.782, 9.338, 23.009], [0.372, 7.586, 22.532], [2.898, 0.591, 22.723], [3.215, 9.335, 24.535], [6.872, 6.041, 20.941], [5.694, 0.369, 20.405], [2.57, 3.958, 19.914], [6.697, 5.836, 16.398], [8.464, 5.846, 24.547], [9.618, 0.592, 24.117], [5.625, 0.598, 22.534], [1.778, 2.338, 23.022], [0.74, 4.095, 18.982], [5.654, 9.339, 24.481], [1.824, 2.348, 20.875], [7.03, 5.84, 23.019], [0.201, 0.715, 20.384], [8.146, 4.091, 22.74], [1.493, 5.622, 20.903], [3.216, 5.84, 24.545], [4.73, 7.218, 20.545], [7.033, 9.342, 23.018], [6.61, 2.281, 20.921], [8.193, 4.15, 19.455], [7.978, 2.291, 18.391], [4.423, 9.246, 20.573], [4.363, 7.585, 24.109], [1.778, 5.835, 23.022], [8.467, 9.341, 24.546], [10.005, 4.32, 20.494], [0.405, 5.842, 24.493], [7.03, 2.342, 23.024], [2.937, 7.465, 19.678], [6.858, 9.074, 15.506], [4.345, 5.08, 20.267], [3.55, 1.376, 15.751], [0.937, 8.235, 18.34], [3.16, 3.233, 18.177], [7.032, 9.334, 20.927], [4.05, 0.86, 19.305], [8.466, 2.34, 24.553], [5.654, 5.839, 24.486], [0.406, 2.337, 24.496], [2.895, 4.087, 22.736], [7.01, 1.955, 16.544], [3.658, 2.076, 13.141], [5.981, 3.343, 18.522], [8.648, 2.172, 15.114], [8.831, 9.053, 14.411], [6.035, 7.467, 19.089], [8.892, 5.606, 17.108], [9.558, 6.429, 20.171], [5.191, 7.044, 12.478], [5.929, 8.075, 16.899], [1.628, 9.435, 20.897], [4.629, 6.419, 14.55], [1.28, 2.366, 17.15], [2.385, 5.777, 15.189], [4.928, 1.774, 17.422], [9.233, 3.18, 16.987], [8.168, 4.506, 14.283], [9.63, 2.37, 20.689]]}, "structure_after_r2SCAN": {"cell_angstrom": [10.5, 10.5, 30.0], "elements": "Si Si O O O O O Si O O Si O O O Si O O O Si O O Si Si O O O O Si O O O O Si O Si O Si O Si O O O O O Si O Si Si Si O O Si Si O O O O O O Si O O O O O Si O Si Si O Si O O O O Hf O Hf Hf Hf O O O O O O Hf Hf Hf O O O Hf Hf Hf O O O O O Hf O O O O Hf Hf O O Hf O Hf O O O Hf Hf O O O Hf Hf O O Hf O Hf Hf O Hf O Hf O O O O O O O O O O O O O O O Pb Pb O Pb O Pb Ce O O Pb Pb Ce O O O", "tags": "000111010100000011001001000110110001111011011111100000000101101100010110222122122112112112122112112122221111222212121212121111222122111111112222111111111111111111", "positions_angstrom": [[7.484, 8.54, 6.411], [7.099, 0.85, 6.4], [1.597, 6.34, 6.069], [5.427, 0.187, 12.07], [5.67, 4.628, 12.461], [8.128, 0.315, 11.833], [4.735, 9.194, 9.078], [1.716, 9.252, 11.77], [6.748, 2.186, 5.533], [9.957, 2.044, 11.414], [2.865, 2.581, 6.536], [6.34, 3.605, 7.644], [8.898, 7.745, 6.458], [1.711, 3.65, 6.099], [1.023, 4.974, 6.71], [5.766, 0.5, 7.3], [2.613, 5.73, 12.953], [9.813, 6.402, 14.979], [5.43, 6.338, 6.175], [4.28, 2.982, 5.896], [6.524, 2.445, 11.257], [6.027, 9.98, 8.55], [9.657, 0.68, 8.23], [10.014, 4.509, 10.036], [5.428, 6.012, 7.79], [2.886, 7.628, 8.026], [1.308, 4.886, 8.312], [3.975, 2.451, 14.583], [1.372, 6.27, 10.604], [9.919, 5.189, 6.519], [6.654, 0.316, 9.746], [10.39, 5.603, 12.609], [6.574, 5.019, 8.427], [10.076, 2.051, 9.024], [5.82, 3.424, 6.103], [1.687, 3.028, 10.347], [6.679, 0.835, 11.263], [2.826, 3.49, 15.037], [1.322, 6.315, 12.241], [6.456, 7.503, 5.745], [3.538, 1.193, 10.494], [7.745, 6.149, 13.308], [7.07, 8.876, 7.959], [1.283, 7.932, 12.586], [5.711, 3.852, 11.059], [6.53, 4.815, 10.01], [9.214, 5.535, 13.739], [3.89, 0.775, 12.045], [9.602, 0.458, 11.108], [3.097, 2.569, 8.136], [2.08, 8.963, 5.94], [1.762, 10.338, 6.77], [2.645, 7.499, 6.421], [8.332, 1.097, 7.42], [2.472, 10.2, 8.214], [7.482, 9.965, 5.6], [10.321, 6.966, 8.469], [2.404, 8.814, 10.367], [4.007, 6.961, 5.732], [0.469, 5.718, 9.415], [2.858, 10.12, 12.529], [2.395, 1.121, 6.015], [9.456, 10.299, 9.59], [4.283, 3.641, 10.296], [0.201, 0.15, 7.1], [9.241, 6.435, 7.348], [7.943, 5.784, 8.04], [0.074, 2.984, 10.221], [3.154, 8.936, 8.948], [0.335, 10.118, 11.728], [3.143, 2.616, 9.771], [5.884, 4.93, 5.447], [6.197, 3.424, 22.25], [6.2, 6.924, 22.244], [8.725, -0.07, 22.445], [8.567, 7.156, 19.739], [8.722, 6.928, 22.442], [4.941, -0.076, 23.828], [3.515, 8.934, 18.84], [10.19, 3.426, 23.84], [3.471, 6.921, 22.435], [1.822, -0.333, 18.4], [4.694, 8.759, 17.216], [0.95, -0.063, 22.246], [7.111, -0.039, 18.368], [10.272, 8.455, 19.901], [4.942, 3.422, 23.833], [10.467, 8.897, 17.653], [1.402, 6.918, 19.95], [6.231, 1.676, 24.208], [5.468, 3.057, 14.872], [0.946, 3.424, 22.257], [10.191, 6.927, 23.829], [6.634, 4.63, 14.58], [6.78, 3.511, 20.024], [3.791, 1.67, 24.262], [9.83, 0.15, 18.501], [10.276, 9.57, 15.827], [0.982, 8.679, 24.191], [8.856, 7.604, 17.779], [2.359, 8.675, 22.724], [0.949, 6.923, 22.246], [3.475, -0.073, 22.437], [3.792, 8.672, 24.249], [7.433, 5.387, 20.644], [6.252, -0.29, 20.136], [3.131, 3.306, 19.665], [7.252, 5.298, 16.32], [9.041, 5.182, 24.261], [10.194, -0.072, 23.831], [6.202, -0.066, 22.248], [2.355, 1.674, 22.736], [1.285, 3.424, 18.728], [6.23, 8.675, 24.195], [2.4, 1.69, 20.602], [7.607, 5.176, 22.733], [0.725, 0.057, 20.126], [8.722, 3.427, 22.454], [2.078, 4.979, 20.614], [3.792, 5.177, 24.259], [5.272, 6.57, 20.273], [7.609, 8.679, 22.732], [7.191, 1.604, 20.617], [8.736, 3.468, 19.195], [8.448, 1.613, 18.109], [4.98, 8.595, 20.32], [4.94, 6.921, 23.823], [2.354, 5.171, 22.736], [9.044, 8.678, 24.26], [10.546, 3.649, 20.241], [0.981, 5.179, 24.207], [7.607, 1.678, 22.738], [3.511, 6.839, 19.34], [7.25, 8.572, 15.201], [4.906, 4.436, 19.984], [3.887, 1.096, 15.473], [1.426, 7.536, 18.025], [3.708, 2.562, 17.944], [7.606, 8.69, 20.648], [4.581, 0.245, 19.103], [9.043, 1.677, 24.267], [6.23, 5.176, 24.2], [0.983, 1.674, 24.21], [3.471, 3.423, 22.451], [7.474, 1.297, 16.254], [3.81, 2.068, 12.987], [6.494, 2.634, 18.272], [9.145, 1.584, 14.877], [9.258, 8.576, 14.182], [6.574, 6.883, 18.832], [9.448, 4.993, 16.971], [10.117, 5.765, 19.874], [5.652, 6.924, 12.647], [6.471, 7.539, 16.682], [2.191, 8.777, 20.607], [5.258, 6.168, 14.717], [1.77, 1.812, 16.911], [2.924, 5.701, 15.147], [5.394, 1.068, 17.146], [9.71, 2.54, 16.764], [8.68, 4.05, 14.22], [10.205, 1.718, 20.49]]}, "run_times": ["melt and quench of 2 cells with the learned potential PET-MAD, 64 runs (162 atoms): 2,190 to 7,304 s each on 4 vCPUs (AMD EPYC, Intel Xeon).", "r²SCAN relaxation, 128 runs (162 atoms): 320 to 14,587 s each on 16 vCPUs (AMD EPYC, Intel Xeon).", "HSE06 single point, 3 runs (162 atoms): 591 to 923 s each on 16 vCPUs (AMD EPYC)."]}